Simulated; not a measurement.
{"formula": "Y2MnRh4P3", "space_group": "P-4m2", "property": "plasma frequency and Fermi velocity", "method": {"name": "r²SCAN", "program": "The DFT code and BoltzTraP2 26.3.1", "known_error": "In our tests on 28 metals, its plasma frequencies missed the measured ones by 13% in the median and were mostly too high, most of all in the magnets Fe and FeSn, at 1.7 and 2.6 times the measured."}, "notes": ["BoltzTraP2 interpolated the bands from 440 irreducible k-points. The sums over the Fermi surface are at 300 K, without spin–orbit coupling. The plasma frequency is Drude's, unscreened. All electrons are taken to have one mean free path λ, which isn't calculated. Correlations that make electrons heavier are left out.", "These are the figures of the magnetic order that is given, and can change much with that order.", "The remaining notes are on the crystal's structure and ground state.", "r²SCAN can give a metal moments that are too large, or that the real one lacks, and can choose the wrong order."], "values": {"plasma_frequency_eV": 1.82, "rms_fermi_velocity_1e5_m_per_s": 2.08, "resistivity_times_mean_free_path_1e-16_ohm_m2": 35.4, "lowest_plasma_frequency_eV": 1.8, "highest_plasma_frequency_eV": 1.86, "resistivity_times_mean_free_path_along_best_axis_1e-16_ohm_m2": 31.3, "resistivity_times_mean_free_path_along_worst_axis_1e-16_ohm_m2": 37.8}, "structure": {"cell": {"a": 4.013, "c": 9.968}, "sites": [["Y", "2g", 0, 0.5, 0.2542], ["Mn", "1a", 0, 0, 0], ["Rh", "1c", 0.5, 0.5, 0.5], ["Rh", "1d", 0, 0, 0.5], ["Rh", "2g", 0, 0.5, 0.8655], ["P", "1b", 0.5, 0.5, 0], ["P", "2g", 0, 0.5, 0.6373]], "relaxed_in": "r²SCAN", "starting_structure": "a calculated one from the Alexandria database"}, "ground_state": {"method": "r²SCAN", "program": "dft", "energy_above_hull_meV_per_atom": 44, "magnetic_order": "antiferromagnetic"}, "notes_on_the_results": {"notes": ["The plasma frequency is 1.80 eV in the ab plane and 1.86 along c, with a root mean square of 1.82. On their own k-mesh, these sums have 0.47 states per eV and atom at the Fermi level.", "The resistivity times λ is 37.8 × 10⁻¹⁶ Ω m² in the ab plane and 31.3 along c, with a harmonic mean of 35.4."]}, "run_times": {"this_property": ["r²SCAN single point with band energies, 7 runs (20 atoms, 294 k-points, spin-polarised): from 37 s (bands at 75 k-points) to 3.6 min (bands at 320 k-points) on 16 vCPUs (AMD EPYC), summing to 14 min.", "BoltzTraP2, band interpolation and Boltzmann transport, 4 runs (20 atoms, 14 bands): from 3 s (175 irreducible k-points) to 4 s (440 irreducible k-points) on 4 vCPUs (Intel Xeon), summing to 15 s.", "Together these used 3.8 vCPU-hours."]}}